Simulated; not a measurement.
{"formula": "Ba2MgRh", "space_group": "R3m", "property": "one free layer's structure and bands, and the energy to peel it off the crystal", "method": {"name": "r²SCAN+rVV10", "program": "dft", "known_error": "In our tests its exfoliation energies lay within the wide scatter of measurements for three crystals and 35% under the one measurement for a fourth, and of gapless layers only graphene has been compared, whose work function it put 0.3 eV too low."}, "notes": ["The layer's values leave out spin–orbit coupling.", "The layer was relaxed with about 14 Å of vacuum between its images, keeping its symmetry, and wasn't tested for distortions or unstable vibrations. Its cell is converged to about 0.3% by its stress, with any steps made between relaxations in fixed cells.", "The space group and the ground state are the bulk crystal's, as are the sizes of the errors in the later notes, though their warnings about the method hold for the layer too.", "The remaining notes are on the crystal's structure and ground state.", "r²SCAN+rVV10 can give a metal moments that are too large, or that the real one lacks, and can choose the wrong order."], "caution": "Some of these results are doubtful; see the notes after them.", "structure": {"free_layer": {"layer_group_in_its_standard_setting": "p-6m2", "cell": {"a": 4.6, "b": 4.6, "gamma": 120.0}, "columns": ["element", "x", "y", "height_Å"], "atoms": [["Ba", 0.0, 0.0, -2.129], ["Ba", 0.0, 0.0, 2.129], ["Mg", 0.3333, 0.6667, 0.0], ["Rh", 0.6667, 0.3333, 0.0]], "relaxed_in": "r²SCAN+rVV10"}, "bulk_crystal": {"cell": {"a": 4.582, "c": 25.166}, "sites": [["Ba", "3a", 0, 0, 0], ["Ba", "3a", 0, 0, 0.1723], ["Mg", "3a", 0, 0, 0.4196], ["Rh", "3a", 0, 0, 0.7534]], "relaxed_in": "r²SCAN+rVV10", "starting_structure": "a calculated one from the Alexandria database"}}, "values": {"exfoliation_energy_meV_per_Å2": 29.4, "exfoliation_energy_meV_per_atom": 134, "layer_band_gap_eV": 0.0, "layer_states_at_fermi_level_per_eV_per_atom": 0.67, "layer_work_function_eV": 2.71, "layer_magnetic_order": null, "layer_thickness_between_outermost_nuclei_Å": 4.26, "layer_strain_when_freed_percent": 0.4, "layer_spacing_in_the_crystal_Å": 8.39, "shortest_contact_between_layers_Å": 4.84}, "ground_state": {"method": "r²SCAN+rVV10", "program": "dft", "energy_above_hull_meV_per_atom": 88, "magnetic_order": "ferromagnetic", "kind_of_order_is_decided_in_this_method": false}, "notes_on_the_results": {"notes": ["Those differ slightly, which adds to the error of any difference between the runs, and can by itself fail a check.", "The crystal's moments died in the free layer, and its values are without them. But its runs passed through a lower state on the way, so it may well be magnetic, and no order is given.", "The shortest contact between the crystal's layers is Ba–Ba, which may be partly a chemical bond, unlike those in the van der Waals crystals of our tests.", "The remaining notes are on the crystal's structure and ground state.", "The magnetic order is undecided, since no order with opposed spins was tried."]}, "run_times": {"this_property": ["r²SCAN+rVV10 single point, 2 runs (4 atoms, 1,152 k-points, spin-polarised): 43 to 74 s each on 16 vCPUs (AMD EPYC).", "r²SCAN+rVV10 single point, 3 runs (4 atoms, 144 k-points, cell with vacuum): from 23 s to 2.6 min (spin-polarised) on 4 vCPUs (AMD EPYC), summing to 5.1 min.", "r²SCAN+rVV10 relaxation in a fixed cell (4 atoms, 144 k-points, spin-polarised, cell with vacuum, 3 steps): 75 s on 16 vCPUs (AMD EPYC).", "r²SCAN+rVV10 relaxation in a fixed cell, 2 runs (4 atoms, 144 k-points, cell with vacuum, 3 steps): 46 to 58 s each on 4 vCPUs (AMD EPYC).", "r²SCAN+rVV10 single point with band energies (4 atoms, 144 k-points, bands at 78 k-points, cell with vacuum): 40 s on 4 vCPUs (AMD EPYC).", "Together these used 81 vCPU-minutes."]}}